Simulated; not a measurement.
{"formula": "TlCu4F7", "space_group": "Immm", "property": "magnetic ground state among collinear orders", "method": {"name": "r²SCAN", "program": "dft", "known_error": "On oxides and halides that come out as metals without a U in our tests, it told rightly whether a magnet has a net moment or is an antiferromagnet in 25 of 44, and gave moments to 32 of 38 that have no magnetic order. Its competing phases and elements may have used any of our builds. Put on one zero, their energies agreed within 0.13 meV per atom in nine of ten, but about one magnetic run in fifty ended in another state."}, "notes": ["The moments are spins alone, and a site's is that within a sphere whose radius is about 0.4 of its atom's shortest bond.", "A label such as Cu2 counts that element's sites, in the structure's order.", "The values with spin–orbit coupling rest on a further run, with no atom moved and the spins started along c. All the others leave it out.", "Without a U, r²SCAN can turn an insulating oxide or halide with moments into a metal.", "r²SCAN can give a metal moments that are too large, or that the real one lacks, and can choose the wrong order."], "caution": "Some of these results are doubtful; see the notes after them.", "structure": {"cell": {"a": 4.143, "b": 4.813, "c": 16.073}, "sites": [["Tl", "2a", 0, 0, 0], ["Cu", "4i", 0, 0, 0.3815], ["Cu", "4j", 0.5, 0, 0.2421], ["F", "2c", 0.5, 0.5, 0], ["F", "4i", 0, 0, 0.2555], ["F", "4j", 0.5, 0, 0.1234], ["F", "4j", 0.5, 0, 0.3648]], "relaxed_in": "r²SCAN", "starting_structure": "a calculated one from the Alexandria database"}, "values": {"magnetic_order": "ferromagnetic", "kind_of_order_is_decided_in_this_method": false, "net_moment_μB_per_formula_unit": 2.0, "magnetisation_T": 0.15, "site_moments_μB": {"Cu2": 0.42, "Cu1": 0.41, "F1": 0.05, "F4": 0.06, "F2": 0.06}, "spin_polarisation_at_fermi_level_percent": -100, "whole_band_gap_of_the_insulating_spin_eV": 2.5, "with_spin_orbit": {"sizes_of_spin_moments_μB": {"Cu": 0.42}, "net_spin_moment_μB_per_formula_unit": 1.99}, "without_it_on_the_same_k_points": {"sizes_of_spin_moments_μB": {"Cu": 0.42}, "net_spin_moment_μB_per_formula_unit": 2.0}, "list_of_orders": [{"order": "parallel spins", "energy_meV_per_magnetic_atom": 0}, {"order": "spins opposed in none of the Cu1–Cu2 pairs at 3.05 Å, all at 3.12 Å, none of the Cu1–Cu1 pairs at 3.81 Å, none of the Cu2–Cu2 pairs at 4.14 Å and none of the Cu1–Cu1 pairs at 4.14 Å", "energy_meV_per_magnetic_atom": 0.0}, {"order": "spins opposed in half of the Cu1–Cu2 pairs at 3.05 Å, half at 3.12 Å, none of the Cu1–Cu1 pairs at 3.81 Å, none of the Cu2–Cu2 pairs at 4.14 Å and none of the Cu1–Cu1 pairs at 4.14 Å", "energy_meV_per_magnetic_atom": 1.5}, {"order": "spins opposed in half of the Cu1–Cu2 pairs at 3.05 Å, half at 3.12 Å, all of the Cu1–Cu1 pairs at 3.81 Å, all of the Cu2–Cu2 pairs at 4.14 Å and all of the Cu1–Cu1 pairs at 4.14 Å", "energy_meV_per_magnetic_atom": 57}]}, "ground_state": {"method": "r²SCAN", "program": "dft", "energy_above_hull_meV_per_atom": 99}, "notes_on_the_results": {"notes": ["By their coarse meshes of k-points, the list's energies can be several meV off.", "The polarisation is averaged over about 0.1 eV, and is negative since it favours the minority spin.", "The crystal's relaxation began in space group Imm2 with 12 atoms in the primitive cell, and ended within 0.03 Å of the higher symmetry of space group Immm.", "The magnetic order is undecided, since the lowest states are too close to rank with confidence. One of them has opposed spins and no net moment, and the values are for another. The pairs that F bridges at over 140° are Cu–F–Cu at 3.81 to 4.81 Å (165 to 180°).", "This is the lowest state found from 23 collinear starts. The list's distances and energies, per Cu, are from rougher runs with fewer k-points, on the structure relaxed from parallel spins. With the two compared states relaxed and with the full k-points, the best other state lies 0.7 meV per Cu higher. The list leaves out further states, from +2.2 up.", "It is a half-metal, with its gap in the majority spin."]}}